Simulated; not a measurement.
{"material": "amorphous Si₀.₇Ge₀.₃O₂ on GaN", "family": "amorphous insulators on GaN and silicon carbide", "design": {"channel": "GaN", "host": "Si", "guest": "Ge", "share": 0.3, "nitrogen": 0}, "what": "one periodic stack of amorphous Si₀.₇Ge₀.₃O₂ and GaN(0001), with two interfaces", "formula": "Ga120Ge12H18N120O89Si28", "method": "Quenched from the melt with the learned potential PET-MAD, and partly relaxed in r²SCAN with the channel's inner planes held. The barriers use this stack's line-up, HSE06 edges for the channel, and dielectric-dependent PBE0 edges for the vibrating glass. The channel is two mirrored halves, whose backs are capped with hydrogen and face each other across a gap.", "check_against_measurements": {"summary": "Barriers for holes were compared with 18 photoemission values from three groups, mostly of simple oxides on GaN. A change of insulator within one group's values was 0.63 eV off, against 1.03 eV for predicting no change, but among the metal oxides alone it was hardly better than predicting no change. Barriers for electrons failed the same check (1.6 eV off, no better than no change), and oxynitrides, the interface's own dipole and the other properties are unchecked.", "properties": {"barrier for holes": {"bar": "missed, with an error in a change of 0.63 eV, where 0.5 was allowed and predicting no change gives 1.03", "least_change_taken_as_resolved": "0.65 eV"}}, "failed": {"barrier for electrons": "an error in a change of 1.63 eV, against a bar of 0.50 and 1.60 for predicting no change"}}, "known_limit": "Against 12 measured cases on GaN and SiC, ten of this method's conduction edges were within about 0.8 eV, as often high as low. MgO's was about 3 eV too low, and that of an oxide of Al and Ti 1.5 eV too high. So a change in the barrier for electrons between insulators was no better than predicting none.", "caveats": ["By our own rule, a cell is partly crystallised if its cations' strongest Bragg peak is over half a perfect crystal's. Glassy ones have 0.15 to 0.4 of it, and some lie between.", "The hybrid's gaps of these glasses can miss those of real films by about 2 eV either way. Silica's is 9.9 eV against a measured 8.9 (Afanas'ev and Stesmans, 2000), and MgO's barriers on GaN are 2.3 eV for holes and 0.1 for electrons, against a measured 1.2 and 2.8 (Supardan and colleagues, 2019)."], "against_photoemission": "This very pair wasn't compared. In the check's SiO₂ on GaN, the barrier for holes is within 0.1 eV of the median of 2 series of measurements (whose values span 1.2 eV). This design may miss by another amount.", "quench_ps": 13.8, "partly_crystallised": false, "strongest_bragg_peak_of_the_cations": 0.224, "barriers_ev": {"electrons": 3.365, "holes": 1.635}, "r2scan_gap_at_one_k_point_ev": 0.087, "largest_force_left_ev_angstrom": 0.117, "structure_from_learned_potential": {"lattice_angstrom": [[9.567, 5.524, 0.0], [-9.567, 5.524, 0.0], [0.0, 0.0, 48.295]], "sites_fractional": [["Ga", 0.0091, 0.5055, 0.5806], ["Ga", 0.1623, 0.8409, 0.5831], ["Ga", 0.0057, 0.01, 0.5784], ["Ga", 0.173, 0.3371, 0.5796], ["Ga", 0.3454, 0.6744, 0.5838], ["Ga", 0.3325, 0.158, 0.5841], ["Ga", 0.4983, 0.4908, 0.575], ["Ga", 0.6827, 0.8304, 0.5805], ["Ga", 0.5066, 0.0039, 0.5825], ["Ga", 0.6691, 0.3347, 0.5739], ["Ga", 0.8464, 0.6816, 0.583], ["Ga", 0.8343, 0.1663, 0.5786], ["N", 0.1778, 0.6741, 0.5694], ["N", 0.3393, 0.9985, 0.568], ["N", 0.1758, 0.1728, 0.5674], ["N", 0.3395, 0.5064, 0.5676], ["N", 0.5147, 0.8383, 0.5701], ["N", 0.5014, 0.3282, 0.5653], ["N", 0.6674, 0.6574, 0.567], ["N", 0.8367, 0.0012, 0.566], ["N", 0.6696, 0.1687, 0.5668], ["N", 0.8376, 0.5041, 0.5693], ["N", 0.0017, 0.8424, 0.5662], ["N", 0.0027, 0.3354, 0.5677], ["Ga", 0.1696, 0.6694, 0.5282], ["Ga", 0.3338, 0.9999, 0.528], ["Ga", 0.1687, 0.1673, 0.5271], ["Ga", 0.3332, 0.5017, 0.5266], ["Ga", 0.5018, 0.8341, 0.5283], ["Ga", 0.4983, 0.3312, 0.5253], ["Ga", 0.6679, 0.6665, 0.5265], ["Ga", 0.8338, 0.9995, 0.5262], ["Ga", 0.666, 0.1648, 0.5261], ["Ga", 0.8354, 0.5026, 0.527], ["Ga", 0.0009, 0.8344, 0.5267], ["Ga", 0.0005, 0.3338, 0.5269], ["N", 0.0, 0.5, 0.5139], ["N", 0.1667, 0.8333, 0.5139], ["N", 0.0, 0.0, 0.5139], ["N", 0.1667, 0.3333, 0.5139], ["N", 0.3333, 0.6667, 0.5139], ["N", 0.3333, 0.1667, 0.5139], ["N", 0.5, 0.5, 0.5139], ["N", 0.6667, 0.8333, 0.5139], ["N", 0.5, 0.0, 0.5139], ["N", 0.6667, 0.3333, 0.5139], ["N", 0.8333, 0.6667, 0.5139], ["N", 0.8333, 0.1667, 0.5139], ["Ga", 0.0, 0.5, 0.4734], ["Ga", 0.1667, 0.8333, 0.4734], ["Ga", 0.0, 0.0, 0.4734], ["Ga", 0.1667, 0.3333, 0.4734], ["Ga", 0.3333, 0.6667, 0.4734], ["Ga", 0.3333, 0.1667, 0.4734], ["Ga", 0.5, 0.5, 0.4734], ["Ga", 0.6667, 0.8333, 0.4734], ["Ga", 0.5, 0.0, 0.4734], ["Ga", 0.6667, 0.3333, 0.4734], ["Ga", 0.8333, 0.6667, 0.4734], ["Ga", 0.8333, 0.1667, 0.4734], ["N", 0.1667, 0.6667, 0.4602], ["N", 0.3333, 1.0, 0.4602], ["N", 0.1667, 0.1667, 0.4602], ["N", 0.3333, 0.5, 0.4602], ["N", 0.5, 0.8333, 0.4602], ["N", 0.5, 0.3333, 0.4602], ["N", 0.6667, 0.6667, 0.4602], ["N", 0.8333, 1.0, 0.4602], ["N", 0.6667, 0.1667, 0.4602], ["N", 0.8333, 0.5, 0.4602], ["N", 0.0, 0.8333, 0.4602], ["N", 1.0, 0.3333, 0.4602], ["Ga", 0.1667, 0.6667, 0.4196], ["Ga", 0.3333, 1.0, 0.4196], ["Ga", 0.1667, 0.1667, 0.4196], ["Ga", 0.3333, 0.5, 0.4196], ["Ga", 0.5, 0.8333, 0.4196], ["Ga", 0.5, 0.3333, 0.4196], ["Ga", 0.6667, 0.6667, 0.4196], ["Ga", 0.8333, 1.0, 0.4196], ["Ga", 0.6667, 0.1667, 0.4196], ["Ga", 0.8333, 0.5, 0.4196], ["Ga", 0.0, 0.8333, 0.4196], ["Ga", 1.0, 0.3333, 0.4196], ["N", 0.0, 0.5, 0.4064], ["N", 0.1667, 0.8333, 0.4064], ["N", 0.0, 0.0, 0.4064], ["N", 0.1667, 0.3333, 0.4064], ["N", 0.3333, 0.6667, 0.4064], ["N", 0.3333, 0.1667, 0.4064], ["N", 0.5, 0.5, 0.4064], ["N", 0.6667, 0.8333, 0.4064], ["N", 0.5, 0.0, 0.4064], ["N", 0.6667, 0.3333, 0.4064], ["N", 0.8333, 0.6667, 0.4064], ["N", 0.8333, 0.1667, 0.4064], ["Ga", 0.0, 0.5, 0.3659], ["Ga", 0.1667, 0.8333, 0.3659], ["Ga", 0.0, 0.0, 0.3659], ["Ga", 0.1667, 0.3333, 0.3659], ["Ga", 0.3333, 0.6667, 0.3659], ["Ga", 0.3333, 0.1667, 0.3659], ["Ga", 0.5, 0.5, 0.3659], ["Ga", 0.6667, 0.8333, 0.3659], ["Ga", 0.5, 0.0, 0.3659], ["Ga", 0.6667, 0.3333, 0.3659], ["Ga", 0.8333, 0.6667, 0.3659], ["Ga", 0.8333, 0.1667, 0.3659], ["N", 0.1667, 0.6667, 0.3526], ["N", 0.3333, 1.0, 0.3526], ["N", 0.1667, 0.1667, 0.3526], ["N", 0.3333, 0.5, 0.3526], ["N", 0.5, 0.8333, 0.3526], ["N", 0.5, 0.3333, 0.3526], ["N", 0.6667, 0.6667, 0.3526], ["N", 0.8333, 1.0, 0.3526], ["N", 0.6667, 0.1667, 0.3526], ["N", 0.8333, 0.5, 0.3526], ["N", 0.0, 0.8333, 0.3526], ["N", 1.0, 0.3333, 0.3526], ["H", 0.3333, 1.0, 0.3315], ["H", 0.1667, 0.1667, 0.3315], ["H", 0.3333, 0.5, 0.3315], ["H", 0.5, 0.8333, 0.3315], ["H", 0.6667, 0.6667, 0.3315], ["H", 0.6667, 0.1667, 0.3315], ["H", 0.8333, 0.5, 0.3315], ["H", 0.0, 0.8333, 0.3315], ["H", 1.0, 0.3333, 0.3315], ["Ga", 0.0014, 0.501, 0.0005], ["Ga", 0.1581, 0.8309, 0.0019], ["Ga", 0.0045, 0.0066, 0.001], ["Ga", 0.1594, 0.3377, 0.995], ["Ga", 0.3334, 0.6782, 0.9996], ["Ga", 0.338, 0.1732, 0.0029], ["Ga", 0.4928, 0.4987, 0.0001], ["Ga", 0.658, 0.8309, 0.999], ["Ga", 0.4999, 0.0053, 1.0], ["Ga", 0.6623, 0.3374, 0.9989], ["Ga", 0.8319, 0.6675, 0.0039], ["Ga", 0.8308, 0.1696, 0.9976], ["N", 0.1662, 0.6687, 0.0147], ["N", 0.328, 0.997, 0.0137], ["N", 0.1668, 0.1742, 0.0121], ["N", 0.3262, 0.5049, 0.0108], ["N", 0.4986, 0.8377, 0.014], ["N", 0.5012, 0.3384, 0.0155], ["N", 0.6644, 0.6661, 0.0132], ["N", 0.831, 0.9987, 0.0109], ["N", 0.6668, 0.1725, 0.0123], ["N", 0.8351, 0.503, 0.013], ["N", 0.9943, 0.8386, 0.0142], ["N", 0.9962, 0.3325, 0.013], ["Ga", 0.167, 0.6663, 0.0542], ["Ga", 0.3334, 0.9992, 0.0539], ["Ga", 0.1669, 0.169, 0.0533], ["Ga", 0.3311, 0.5001, 0.0524], ["Ga", 0.4993, 0.8335, 0.0539], ["Ga", 0.5013, 0.3345, 0.0546], ["Ga", 0.6654, 0.6663, 0.0539], ["Ga", 0.8323, 1.0, 0.0528], ["Ga", 0.6673, 0.1678, 0.053], ["Ga", 0.8337, 0.4991, 0.0539], ["Ga", 0.9999, 0.8346, 0.0548], ["Ga", 1.0, 0.3328, 0.053], ["N", 0.0, 0.5, 0.067], ["N", 0.1667, 0.8333, 0.067], ["N", 0.0, 0.0, 0.067], ["N", 0.1667, 0.3333, 0.067], ["N", 0.3333, 0.6667, 0.067], ["N", 0.3333, 0.1667, 0.067], ["N", 0.5, 0.5, 0.067], ["N", 0.6667, 0.8333, 0.067], ["N", 0.5, 0.0, 0.067], ["N", 0.6667, 0.3333, 0.067], ["N", 0.8333, 0.6667, 0.067], ["N", 0.8333, 0.1667, 0.067], ["Ga", 0.0, 0.5, 0.1076], ["Ga", 0.1667, 0.8333, 0.1076], ["Ga", 0.0, 0.0, 0.1076], ["Ga", 0.1667, 0.3333, 0.1076], ["Ga", 0.3333, 0.6667, 0.1076], ["Ga", 0.3333, 0.1667, 0.1076], ["Ga", 0.5, 0.5, 0.1076], ["Ga", 0.6667, 0.8333, 0.1076], ["Ga", 0.5, 0.0, 0.1076], ["Ga", 0.6667, 0.3333, 0.1076], ["Ga", 0.8333, 0.6667, 0.1076], ["Ga", 0.8333, 0.1667, 0.1076], ["N", 0.1667, 0.6667, 0.1208], ["N", 0.3333, 1.0, 0.1208], ["N", 0.1667, 0.1667, 0.1208], ["N", 0.3333, 0.5, 0.1208], ["N", 0.5, 0.8333, 0.1208], ["N", 0.5, 0.3333, 0.1208], ["N", 0.6667, 0.6667, 0.1208], ["N", 0.8333, 1.0, 0.1208], ["N", 0.6667, 0.1667, 0.1208], ["N", 0.8333, 0.5, 0.1208], ["N", 0.0, 0.8333, 0.1208], ["N", 1.0, 0.3333, 0.1208], ["Ga", 0.1667, 0.6667, 0.1613], ["Ga", 0.3333, 1.0, 0.1613], ["Ga", 0.1667, 0.1667, 0.1613], ["Ga", 0.3333, 0.5, 0.1613], ["Ga", 0.5, 0.8333, 0.1613], ["Ga", 0.5, 0.3333, 0.1613], ["Ga", 0.6667, 0.6667, 0.1613], ["Ga", 0.8333, 1.0, 0.1613], ["Ga", 0.6667, 0.1667, 0.1613], ["Ga", 0.8333, 0.5, 0.1613], ["Ga", 0.0, 0.8333, 0.1613], ["Ga", 1.0, 0.3333, 0.1613], ["N", 0.0, 0.5, 0.1746], ["N", 0.1667, 0.8333, 0.1746], ["N", 0.0, 0.0, 0.1746], ["N", 0.1667, 0.3333, 0.1746], ["N", 0.3333, 0.6667, 0.1746], ["N", 0.3333, 0.1667, 0.1746], ["N", 0.5, 0.5, 0.1746], ["N", 0.6667, 0.8333, 0.1746], ["N", 0.5, 0.0, 0.1746], ["N", 0.6667, 0.3333, 0.1746], ["N", 0.8333, 0.6667, 0.1746], ["N", 0.8333, 0.1667, 0.1746], ["Ga", 0.0, 0.5, 0.2151], ["Ga", 0.1667, 0.8333, 0.2151], ["Ga", 0.0, 0.0, 0.2151], ["Ga", 0.1667, 0.3333, 0.2151], ["Ga", 0.3333, 0.6667, 0.2151], ["Ga", 0.3333, 0.1667, 0.2151], ["Ga", 0.5, 0.5, 0.2151], ["Ga", 0.6667, 0.8333, 0.2151], ["Ga", 0.5, 0.0, 0.2151], ["Ga", 0.6667, 0.3333, 0.2151], ["Ga", 0.8333, 0.6667, 0.2151], ["Ga", 0.8333, 0.1667, 0.2151], ["N", 0.1667, 0.6667, 0.2284], ["N", 0.3333, 1.0, 0.2284], ["N", 0.1667, 0.1667, 0.2284], ["N", 0.3333, 0.5, 0.2284], ["N", 0.5, 0.8333, 0.2284], ["N", 0.5, 0.3333, 0.2284], ["N", 0.6667, 0.6667, 0.2284], ["N", 0.8333, 1.0, 0.2284], ["N", 0.6667, 0.1667, 0.2284], ["N", 0.8333, 0.5, 0.2284], ["N", 0.0, 0.8333, 0.2284], ["N", 1.0, 0.3333, 0.2284], ["H", 0.3333, 1.0, 0.2495], ["H", 0.1667, 0.1667, 0.2495], ["H", 0.3333, 0.5, 0.2495], ["H", 0.5, 0.8333, 0.2495], ["H", 0.6667, 0.6667, 0.2495], ["H", 0.6667, 0.1667, 0.2495], ["H", 0.8333, 0.5, 0.2495], ["H", 0.0, 0.8333, 0.2495], ["H", 1.0, 0.3333, 0.2495], ["O", 0.0367, 0.4846, 0.6217], ["O", 0.0163, 0.8818, 0.9033], ["O", 0.675, 0.4461, 0.6815], ["Si", 0.5414, 0.9061, 0.6937], ["O", 0.2213, 0.6121, 0.8307], ["O", 0.213, 0.519, 0.6608], ["O", 0.9479, 0.0381, 0.8105], ["O", 0.1943, 0.3667, 0.6165], ["Si", 0.264, 0.2763, 0.8485], ["O", 0.7024, 0.8767, 0.7859], ["O", 0.2821, 0.1628, 0.9164], ["O", 0.5667, 0.6752, 0.7515], ["Ge", 0.4891, 0.7545, 0.8914], ["O", 0.9894, 0.1345, 0.9178], ["Si", 0.8919, 0.6972, 0.7473], ["O", 0.5414, 0.1931, 0.8347], ["O", 0.9836, 0.8631, 0.6493], ["O", 0.5823, 0.7582, 0.965], ["O", 0.9211, 0.601, 0.7258], ["O", 0.5974, 0.7129, 0.9106], ["O", 0.5788, 0.8307, 0.8607], ["O", 0.7145, 0.6211, 0.9458], ["O", 0.189, 0.7313, 0.6471], ["O", 0.3486, 0.2926, 0.8199], ["O", 0.4951, 0.1702, 0.8915], ["Si", 0.7959, 0.5221, 0.8017], ["O", 0.205, 0.1337, 0.6567], ["Si", 0.8182, 0.8171, 0.644], ["O", 0.5236, 0.9934, 0.963], ["O", 0.8672, 0.1633, 0.7766], ["O", 0.1042, 0.0192, 0.9554], ["Si", 0.6531, 0.2708, 0.7692], ["O", 0.7773, 0.3592, 0.8688], ["O", 0.8452, 0.1635, 0.9605], ["O", 0.8143, 0.9573, 0.6538], ["O", 0.0608, 0.4834, 0.8719], ["O", 0.8637, 0.3705, 0.6923], ["Si", 0.4695, 0.9714, 0.7514], ["Si", 0.31, 0.6851, 0.6514], ["O", 0.7036, 0.3352, 0.7385], ["Ge", 0.6215, 0.2033, 0.8667], ["O", 0.0128, 0.0693, 0.6185], ["O", 0.6763, 0.0854, 0.8749], ["Ge", 0.3839, 0.2529, 0.6497], ["O", 0.1326, 0.1186, 0.8511], ["O", 0.7802, 0.3728, 0.7907], ["O", 0.0021, 0.6916, 0.6082], ["Si", 0.4058, 0.8924, 0.942], ["O", 0.9585, 0.848, 0.8399], ["Ge", 0.9824, 0.9805, 0.9273], ["O", 0.888, 0.5718, 0.9007], ["O", 0.3229, 0.9595, 0.7602], ["Si", 0.0348, 0.6273, 0.6354], ["O", 0.6258, 0.0353, 0.6719], ["Ge", 0.0372, 0.7362, 0.8972], ["O", 0.642, 0.8531, 0.7074], ["O", 0.7256, 0.2987, 0.644], ["Si", 0.7091, 0.9879, 0.8553], ["Si", 0.2681, 0.0749, 0.9442], ["O", 0.9926, 0.2519, 0.6526], ["O", 0.8573, 0.9955, 0.862], ["Si", 0.9774, 0.0021, 0.8414], ["O", 0.7022, 0.6724, 0.6571], ["Si", 0.1287, 0.6711, 0.9518], ["O", 0.1894, 0.9849, 0.6111], ["Si", 0.209, 0.526, 0.8588], ["O", 0.4705, 0.8379, 0.7632], ["Ge", 0.8766, 0.4254, 0.727], ["O", 0.0774, 0.7663, 0.9675], ["O", 0.6702, 0.3788, 0.9625], ["Si", 0.1067, 0.009, 0.6361], ["Si", 0.5456, 0.7598, 0.7764], ["O", 0.3778, 0.6921, 0.6214], ["Ge", 0.5123, 0.3118, 0.8153], ["O", 0.2996, 0.9516, 0.9355], ["O", 0.3343, 0.6115, 0.8809], ["O", 0.9055, 0.5645, 0.6557], ["O", 0.1847, 0.666, 0.7747], ["O", 0.4115, 0.2763, 0.6142], ["Si", 0.6726, 0.7418, 0.9406], ["O", 0.1688, 0.8559, 0.8119], ["O", 0.3017, 0.7383, 0.9603], ["Si", 0.5944, 0.453, 0.9475], ["O", 0.7191, 0.0436, 0.8238], ["Si", 0.7909, 0.4149, 0.6689], ["O", 0.2095, 0.3856, 0.8495], ["O", 0.4801, 0.9632, 0.7176], ["O", 0.9375, 0.3367, 0.9187], ["O", 0.4184, 0.7773, 0.6752], ["O", 0.8113, 0.7617, 0.7292], ["Si", 0.0434, 0.7669, 0.8338], ["Ge", 0.9151, 0.4301, 0.8925], ["Si", 0.1119, 0.3996, 0.6393], ["O", 0.6008, 0.1062, 0.7653], ["O", 0.4593, 0.1643, 0.6655], ["O", 0.0988, 0.2068, 0.742], ["O", 0.6557, 0.4823, 0.8197], ["Ge", 0.2449, 0.5782, 0.7964], ["O", 0.5171, 0.2767, 0.7801], ["Ge", 0.5793, 0.1274, 0.6491], ["O", 0.0421, 0.5157, 0.9634], ["Si", 0.8094, 0.0337, 0.7978], ["O", 0.7997, 0.1186, 0.615], ["O", 0.1067, 0.759, 0.8638], ["Si", 0.9763, 0.2449, 0.9398], ["Si", 0.5979, 0.5338, 0.6757], ["O", 0.5681, 0.5907, 0.7034], ["O", 0.9353, 0.6151, 0.82], ["O", 0.1416, 0.6955, 0.9186], ["O", 0.4553, 0.8612, 0.913], ["Si", 0.8991, 0.1035, 0.6368], ["O", 0.4677, 0.4542, 0.9639], ["O", 0.7996, 0.6079, 0.7739], ["Si", 0.6518, 0.7262, 0.7232], ["O", 0.0411, 0.8184, 0.7587], ["O", 0.5398, 0.3966, 0.9165], ["Ge", 0.0358, 0.2869, 0.7623], ["O", 0.8225, 0.8847, 0.9433], ["O", 0.7903, 0.7962, 0.6102], ["Ge", 0.1802, 0.8224, 0.7768], ["O", 0.1521, 0.4014, 0.7882], ["O", 0.1207, 0.3148, 0.9579], ["O", 0.5025, 0.0366, 0.6192], ["O", 0.3792, 0.3148, 0.8726], ["O", 0.3762, 0.1696, 0.9669], ["O", 0.4292, 0.6449, 0.7969], ["O", 0.0014, 0.4043, 0.7432], ["Si", 0.4249, 0.2635, 0.8996], ["O", 0.45, 0.4262, 0.6608]]}, "structure_after_r2scan": {"lattice_angstrom": [[9.567, 5.524, 0.0], [-9.567, 5.524, 0.0], [0.0, 0.0, 48.295]], "sites_fractional": [["Ga", 0.0069, 0.5028, 0.5809], ["Ga", 0.1597, 0.8384, 0.5835], ["Ga", 0.0049, 0.0078, 0.5792], ["Ga", 0.1721, 0.3355, 0.58], ["Ga", 0.3436, 0.6728, 0.5842], ["Ga", 0.3318, 0.1575, 0.5842], ["Ga", 0.4982, 0.4911, 0.5757], ["Ga", 0.6817, 0.8292, 0.581], ["Ga", 0.5048, 0.002, 0.583], ["Ga", 0.6671, 0.333, 0.5753], ["Ga", 0.8452, 0.6793, 0.5834], ["Ga", 0.8324, 0.1638, 0.579], ["N", 0.1755, 0.6723, 0.5697], ["N", 0.3374, 0.9971, 0.5683], ["N", 0.1742, 0.1709, 0.5677], ["N", 0.3382, 0.5052, 0.5678], ["N", 0.5131, 0.8366, 0.5702], ["N", 0.5001, 0.3278, 0.5656], ["N", 0.6673, 0.657, 0.5671], ["N", 0.8364, 0.9996, 0.5663], ["N", 0.668, 0.1672, 0.5671], ["N", 0.8362, 0.5017, 0.5691], ["N", 0.0002, 0.8405, 0.5664], ["N", 0.0014, 0.3333, 0.5678], ["Ga", 0.1692, 0.6692, 0.5284], ["Ga", 0.3336, 0.9997, 0.5282], ["Ga", 0.1684, 0.167, 0.5274], ["Ga", 0.333, 0.5016, 0.5269], ["Ga", 0.5017, 0.8339, 0.5286], ["Ga", 0.4985, 0.3313, 0.5256], ["Ga", 0.6679, 0.6664, 0.5267], ["Ga", 0.8339, 0.9994, 0.5265], ["Ga", 0.6658, 0.1648, 0.5265], ["Ga", 0.8349, 0.502, 0.5273], ["Ga", 0.0006, 0.8343, 0.5269], ["Ga", 0.0001, 0.3334, 0.5272], ["N", 0.0, 0.5, 0.5139], ["N", 0.1667, 0.8333, 0.5139], ["N", 0.0, 0.0, 0.5139], ["N", 0.1667, 0.3333, 0.5139], ["N", 0.3333, 0.6667, 0.5139], ["N", 0.3333, 0.1667, 0.5139], ["N", 0.5, 0.5, 0.5139], ["N", 0.6667, 0.8333, 0.5139], ["N", 0.5, 0.0, 0.5139], ["N", 0.6667, 0.3333, 0.5139], ["N", 0.8333, 0.6667, 0.5139], ["N", 0.8333, 0.1667, 0.5139], ["Ga", 0.0, 0.5, 0.4734], ["Ga", 0.1667, 0.8333, 0.4734], ["Ga", 0.0, 0.0, 0.4734], ["Ga", 0.1667, 0.3333, 0.4734], ["Ga", 0.3333, 0.6667, 0.4734], ["Ga", 0.3333, 0.1667, 0.4734], ["Ga", 0.5, 0.5, 0.4734], ["Ga", 0.6667, 0.8333, 0.4734], ["Ga", 0.5, 0.0, 0.4734], ["Ga", 0.6667, 0.3333, 0.4734], ["Ga", 0.8333, 0.6667, 0.4734], ["Ga", 0.8333, 0.1667, 0.4734], ["N", 0.1667, 0.6667, 0.4602], ["N", 0.3333, 1.0, 0.4602], ["N", 0.1667, 0.1667, 0.4602], ["N", 0.3333, 0.5, 0.4602], ["N", 0.5, 0.8333, 0.4602], ["N", 0.5, 0.3333, 0.4602], ["N", 0.6667, 0.6667, 0.4602], ["N", 0.8333, 1.0, 0.4602], ["N", 0.6667, 0.1667, 0.4602], ["N", 0.8333, 0.5, 0.4602], ["N", 0.0, 0.8333, 0.4602], ["N", 1.0, 0.3333, 0.4602], ["Ga", 0.1667, 0.6667, 0.4196], ["Ga", 0.3333, 1.0, 0.4196], ["Ga", 0.1667, 0.1667, 0.4196], ["Ga", 0.3333, 0.5, 0.4196], ["Ga", 0.5, 0.8333, 0.4196], ["Ga", 0.5, 0.3333, 0.4196], ["Ga", 0.6667, 0.6667, 0.4196], ["Ga", 0.8333, 1.0, 0.4196], ["Ga", 0.6667, 0.1667, 0.4196], ["Ga", 0.8333, 0.5, 0.4196], ["Ga", 0.0, 0.8333, 0.4196], ["Ga", 1.0, 0.3333, 0.4196], ["N", 0.0, 0.5, 0.4064], ["N", 0.1667, 0.8333, 0.4064], ["N", 0.0, 0.0, 0.4064], ["N", 0.1667, 0.3333, 0.4064], ["N", 0.3333, 0.6667, 0.4064], ["N", 0.3333, 0.1667, 0.4064], ["N", 0.5, 0.5, 0.4064], ["N", 0.6667, 0.8333, 0.4064], ["N", 0.5, 0.0, 0.4064], ["N", 0.6667, 0.3333, 0.4064], ["N", 0.8333, 0.6667, 0.4064], ["N", 0.8333, 0.1667, 0.4064], ["Ga", 0.0, 0.5, 0.3659], ["Ga", 0.1667, 0.8333, 0.3659], ["Ga", 0.0, 0.0, 0.3659], ["Ga", 0.1667, 0.3333, 0.3659], ["Ga", 0.3333, 0.6667, 0.3659], ["Ga", 0.3333, 0.1667, 0.3659], ["Ga", 0.5, 0.5, 0.3659], ["Ga", 0.6667, 0.8333, 0.3659], ["Ga", 0.5, 0.0, 0.3659], ["Ga", 0.6667, 0.3333, 0.3659], ["Ga", 0.8333, 0.6667, 0.3659], ["Ga", 0.8333, 0.1667, 0.3659], ["N", 0.1667, 0.6667, 0.3526], ["N", 0.3333, 1.0, 0.3526], ["N", 0.1667, 0.1667, 0.3526], ["N", 0.3333, 0.5, 0.3526], ["N", 0.5, 0.8333, 0.3526], ["N", 0.5, 0.3333, 0.3526], ["N", 0.6667, 0.6667, 0.3526], ["N", 0.8333, 1.0, 0.3526], ["N", 0.6667, 0.1667, 0.3526], ["N", 0.8333, 0.5, 0.3526], ["N", 0.0, 0.8333, 0.3526], ["N", 1.0, 0.3333, 0.3526], ["H", 0.3333, 1.0, 0.3315], ["H", 0.1667, 0.1667, 0.3315], ["H", 0.3333, 0.5, 0.3315], ["H", 0.5, 0.8333, 0.3315], ["H", 0.6667, 0.6667, 0.3315], ["H", 0.6667, 0.1667, 0.3315], ["H", 0.8333, 0.5, 0.3315], ["H", 0.0, 0.8333, 0.3315], ["H", 1.0, 0.3333, 0.3315], ["Ga", 0.0003, 0.4986, 0.0004], ["Ga", 0.1563, 0.8284, 0.0019], ["Ga", 0.9989, 0.0022, 0.0021], ["Ga", 0.1576, 0.3337, 0.9953], ["Ga", 0.332, 0.6753, 0.9999], ["Ga", 0.336, 0.1693, 0.0023], ["Ga", 0.492, 0.4963, 0.0005], ["Ga", 0.6569, 0.8287, 0.9999], ["Ga", 0.4986, 0.0021, 0.9997], ["Ga", 0.661, 0.334, 0.9991], ["Ga", 0.8294, 0.6645, 0.0015], ["Ga", 0.8298, 0.1666, 0.9982], ["N", 0.165, 0.6663, 0.0148], ["N", 0.3269, 0.994, 0.0136], ["N", 0.1651, 0.1703, 0.012], ["N", 0.3246, 0.5016, 0.011], ["N", 0.4968, 0.8347, 0.0143], ["N", 0.4991, 0.3346, 0.0155], ["N", 0.6637, 0.6634, 0.0134], ["N", 0.8282, 0.9965, 0.0121], ["N", 0.6652, 0.1693, 0.0124], ["N", 0.8338, 0.5014, 0.0126], ["N", 0.9915, 0.8345, 0.014], ["N", 0.9956, 0.3305, 0.0132], ["Ga", 0.1669, 0.6661, 0.0542], ["Ga", 0.3332, 0.9988, 0.0537], ["Ga", 0.1671, 0.1688, 0.0532], ["Ga", 0.3309, 0.4998, 0.0525], ["Ga", 0.499, 0.8333, 0.0539], ["Ga", 0.5009, 0.3339, 0.0545], ["Ga", 0.666, 0.666, 0.0537], ["Ga", 0.8318, 0.9997, 0.0532], ["Ga", 0.6668, 0.1674, 0.0529], ["Ga", 0.8335, 0.4996, 0.0534], ["Ga", 0.9989, 0.8334, 0.0545], ["Ga", 0.9998, 0.3327, 0.053], ["N", 0.0, 0.5, 0.067], ["N", 0.1667, 0.8333, 0.067], ["N", 0.0, 0.0, 0.067], ["N", 0.1667, 0.3333, 0.067], ["N", 0.3333, 0.6667, 0.067], ["N", 0.3333, 0.1667, 0.067], ["N", 0.5, 0.5, 0.067], ["N", 0.6667, 0.8333, 0.067], ["N", 0.5, 0.0, 0.067], ["N", 0.6667, 0.3333, 0.067], ["N", 0.8333, 0.6667, 0.067], ["N", 0.8333, 0.1667, 0.067], ["Ga", 0.0, 0.5, 0.1076], ["Ga", 0.1667, 0.8333, 0.1076], ["Ga", 0.0, 0.0, 0.1076], ["Ga", 0.1667, 0.3333, 0.1076], ["Ga", 0.3333, 0.6667, 0.1076], ["Ga", 0.3333, 0.1667, 0.1076], ["Ga", 0.5, 0.5, 0.1076], ["Ga", 0.6667, 0.8333, 0.1076], ["Ga", 0.5, 0.0, 0.1076], ["Ga", 0.6667, 0.3333, 0.1076], ["Ga", 0.8333, 0.6667, 0.1076], ["Ga", 0.8333, 0.1667, 0.1076], ["N", 0.1667, 0.6667, 0.1208], ["N", 0.3333, 1.0, 0.1208], ["N", 0.1667, 0.1667, 0.1208], ["N", 0.3333, 0.5, 0.1208], ["N", 0.5, 0.8333, 0.1208], ["N", 0.5, 0.3333, 0.1208], ["N", 0.6667, 0.6667, 0.1208], ["N", 0.8333, 1.0, 0.1208], ["N", 0.6667, 0.1667, 0.1208], ["N", 0.8333, 0.5, 0.1208], ["N", 0.0, 0.8333, 0.1208], ["N", 1.0, 0.3333, 0.1208], ["Ga", 0.1667, 0.6667, 0.1613], ["Ga", 0.3333, 1.0, 0.1613], ["Ga", 0.1667, 0.1667, 0.1613], ["Ga", 0.3333, 0.5, 0.1613], ["Ga", 0.5, 0.8333, 0.1613], ["Ga", 0.5, 0.3333, 0.1613], ["Ga", 0.6667, 0.6667, 0.1613], ["Ga", 0.8333, 1.0, 0.1613], ["Ga", 0.6667, 0.1667, 0.1613], ["Ga", 0.8333, 0.5, 0.1613], ["Ga", 0.0, 0.8333, 0.1613], ["Ga", 1.0, 0.3333, 0.1613], ["N", 0.0, 0.5, 0.1746], ["N", 0.1667, 0.8333, 0.1746], ["N", 0.0, 0.0, 0.1746], ["N", 0.1667, 0.3333, 0.1746], ["N", 0.3333, 0.6667, 0.1746], ["N", 0.3333, 0.1667, 0.1746], ["N", 0.5, 0.5, 0.1746], ["N", 0.6667, 0.8333, 0.1746], ["N", 0.5, 0.0, 0.1746], ["N", 0.6667, 0.3333, 0.1746], ["N", 0.8333, 0.6667, 0.1746], ["N", 0.8333, 0.1667, 0.1746], ["Ga", 0.0, 0.5, 0.2151], ["Ga", 0.1667, 0.8333, 0.2151], ["Ga", 0.0, 0.0, 0.2151], ["Ga", 0.1667, 0.3333, 0.2151], ["Ga", 0.3333, 0.6667, 0.2151], ["Ga", 0.3333, 0.1667, 0.2151], ["Ga", 0.5, 0.5, 0.2151], ["Ga", 0.6667, 0.8333, 0.2151], ["Ga", 0.5, 0.0, 0.2151], ["Ga", 0.6667, 0.3333, 0.2151], ["Ga", 0.8333, 0.6667, 0.2151], ["Ga", 0.8333, 0.1667, 0.2151], ["N", 0.1667, 0.6667, 0.2284], ["N", 0.3333, 1.0, 0.2284], ["N", 0.1667, 0.1667, 0.2284], ["N", 0.3333, 0.5, 0.2284], ["N", 0.5, 0.8333, 0.2284], ["N", 0.5, 0.3333, 0.2284], ["N", 0.6667, 0.6667, 0.2284], ["N", 0.8333, 1.0, 0.2284], ["N", 0.6667, 0.1667, 0.2284], ["N", 0.8333, 0.5, 0.2284], ["N", 0.0, 0.8333, 0.2284], ["N", 1.0, 0.3333, 0.2284], ["H", 0.3333, 1.0, 0.2495], ["H", 0.1667, 0.1667, 0.2495], ["H", 0.3333, 0.5, 0.2495], ["H", 0.5, 0.8333, 0.2495], ["H", 0.6667, 0.6667, 0.2495], ["H", 0.6667, 0.1667, 0.2495], ["H", 0.8333, 0.5, 0.2495], ["H", 0.0, 0.8333, 0.2495], ["H", 1.0, 0.3333, 0.2495], ["O", 0.0327, 0.4799, 0.6217], ["O", 0.0049, 0.8653, 0.904], ["O", 0.6697, 0.4391, 0.6817], ["Si", 0.5339, 0.8979, 0.6945], ["O", 0.2312, 0.6098, 0.8339], ["O", 0.2069, 0.5137, 0.6611], ["O", 0.9475, 0.0338, 0.8116], ["O", 0.1887, 0.36, 0.617], ["Si", 0.2614, 0.2691, 0.8495], ["O", 0.7032, 0.8663, 0.7865], ["O", 0.2975, 0.1675, 0.9164], ["O", 0.5568, 0.6714, 0.7514], ["Ge", 0.5022, 0.7436, 0.8927], ["O", 0.989, 0.1225, 0.9188], ["Si", 0.8877, 0.6942, 0.7477], ["O", 0.539, 0.1932, 0.8347], ["O", 0.977, 0.8587, 0.6503], ["O", 0.5876, 0.7589, 0.9656], ["O", 0.9158, 0.5979, 0.7259], ["O", 0.6216, 0.718, 0.9123], ["O", 0.5885, 0.818, 0.8618], ["O", 0.7227, 0.6192, 0.9505], ["O", 0.1827, 0.7259, 0.6474], ["O", 0.3422, 0.2893, 0.8203], ["O", 0.5181, 0.1889, 0.8924], ["Si", 0.7888, 0.5193, 0.8018], ["O", 0.1997, 0.1285, 0.6573], ["Si", 0.8117, 0.812, 0.6447], ["O", 0.5268, 0.9857, 0.9633], ["O", 0.8636, 0.1553, 0.7776], ["O", 0.1202, 0.017, 0.9543], ["Si", 0.6442, 0.2706, 0.7689], ["O", 0.7954, 0.3448, 0.8661], ["O", 0.8461, 0.1525, 0.9616], ["O", 0.8079, 0.9525, 0.6543], ["O", 0.0802, 0.4936, 0.8773], ["O", 0.858, 0.364, 0.6934], ["Si", 0.4648, 0.9677, 0.7524], ["Si", 0.3037, 0.6799, 0.6518], ["O", 0.6951, 0.3383, 0.7384], ["Ge", 0.627, 0.202, 0.8654], ["O", 0.0078, 0.0647, 0.6193], ["O", 0.6571, 0.0673, 0.8742], ["Ge", 0.3791, 0.2454, 0.6505], ["O", 0.1339, 0.1093, 0.8525], ["O", 0.7706, 0.3694, 0.7908], ["O", 0.9956, 0.6865, 0.6087], ["Si", 0.4114, 0.8854, 0.9418], ["O", 0.948, 0.8413, 0.8416], ["Ge", 0.9893, 0.9725, 0.9286], ["O", 0.8829, 0.5546, 0.9017], ["O", 0.3189, 0.956, 0.7617], ["Si", 0.0289, 0.6213, 0.6357], ["O", 0.6186, 0.0284, 0.673], ["Ge", 0.0288, 0.722, 0.8973], ["O", 0.6366, 0.8464, 0.7074], ["O", 0.7202, 0.2903, 0.6449], ["Si", 0.7066, 0.9796, 0.8556], ["Si", 0.282, 0.0739, 0.9432], ["O", 0.9868, 0.2472, 0.653], ["O", 0.8603, 0.0024, 0.8631], ["Si", 0.976, 0.9993, 0.8427], ["O", 0.6959, 0.666, 0.6574], ["Si", 0.1293, 0.6681, 0.9518], ["O", 0.1818, 0.9783, 0.6117], ["Si", 0.2179, 0.5206, 0.8615], ["O", 0.4726, 0.8419, 0.7664], ["Ge", 0.8696, 0.422, 0.728], ["O", 0.0772, 0.7623, 0.9677], ["O", 0.6681, 0.3698, 0.9624], ["Si", 0.101, 0.0033, 0.6368], ["Si", 0.5432, 0.7553, 0.7773], ["O", 0.3721, 0.6875, 0.6217], ["Ge", 0.5061, 0.3099, 0.8154], ["O", 0.3121, 0.9506, 0.9339], ["O", 0.3508, 0.5949, 0.8827], ["O", 0.9006, 0.5557, 0.6561], ["O", 0.1839, 0.6656, 0.7778], ["O", 0.4108, 0.2683, 0.615], ["Si", 0.686, 0.7432, 0.9431], ["O", 0.1602, 0.8548, 0.813], ["O", 0.3018, 0.7352, 0.9604], ["Si", 0.5975, 0.4511, 0.9484], ["O", 0.7135, 0.031, 0.8239], ["Si", 0.7858, 0.4071, 0.6698], ["O", 0.1992, 0.3716, 0.8522], ["O", 0.47, 0.9496, 0.7188], ["O", 0.9286, 0.3201, 0.9193], ["O", 0.4113, 0.7707, 0.6757], ["O", 0.8061, 0.7591, 0.73], ["Si", 0.0337, 0.7622, 0.8344], ["Ge", 0.9186, 0.4191, 0.8927], ["Si", 0.1065, 0.3941, 0.6396], ["O", 0.5965, 0.1078, 0.7644], ["O", 0.4521, 0.1544, 0.6661], ["O", 0.1067, 0.2171, 0.7444], ["O", 0.6493, 0.4801, 0.82], ["Ge", 0.2431, 0.5752, 0.7989], ["O", 0.5079, 0.2742, 0.7802], ["Ge", 0.5734, 0.1196, 0.6498], ["O", 0.0435, 0.5126, 0.9635], ["Si", 0.808, 0.0248, 0.7984], ["O", 0.7957, 0.1132, 0.6153], ["O", 0.0969, 0.7492, 0.8639], ["Si", 0.9746, 0.2336, 0.9402], ["Si", 0.5925, 0.5267, 0.6762], ["O", 0.565, 0.5842, 0.704], ["O", 0.9279, 0.611, 0.8202], ["O", 0.1405, 0.6938, 0.9189], ["O", 0.461, 0.846, 0.9138], ["Si", 0.894, 0.0984, 0.6373], ["O", 0.4691, 0.4505, 0.9644], ["O", 0.7934, 0.6054, 0.774], ["Si", 0.6464, 0.7208, 0.7236], ["O", 0.0372, 0.8128, 0.7594], ["O", 0.5464, 0.4091, 0.9167], ["Ge", 0.0321, 0.2859, 0.7642], ["O", 0.8395, 0.8805, 0.9486], ["O", 0.7859, 0.7933, 0.6108], ["Ge", 0.1755, 0.8195, 0.7782], ["O", 0.1374, 0.3991, 0.7917], ["O", 0.1194, 0.3079, 0.9583], ["O", 0.4984, 0.0284, 0.6198], ["O", 0.3846, 0.3147, 0.8722], ["O", 0.3853, 0.1633, 0.9671], ["O", 0.4264, 0.6384, 0.7975], ["O", 0.9895, 0.4017, 0.7461], ["Si", 0.4376, 0.2729, 0.8995], ["O", 0.4447, 0.4189, 0.6612]]}, "definitions": "The barrier for holes is the channel's valence edge less the insulator's, and that for electrons is the insulator's conduction edge less the channel's. By our own rule, the glass's valence edge passes over one filled level for every 20 anions, which in oxides usually puts it 0.2 to 0.7 eV under the highest, and with nitrogen can put it further. Its conduction edge passes over up to as many empty levels that are spread over fewer than ten atoms.", "run_times": ["r²SCAN and HSE06 on the channel's crystal (4 atoms): 11 s on 16 vCPUs (Intel Xeon).", "melt, quench and vibrations of the glass with PET-MAD, 6 runs (120 atoms): 1,180 to 2,224 s each on 4 vCPUs (AMD EPYC, Intel Xeon).", "r²SCAN relaxation of the glass in the DFT code, 6 runs (120 atoms): 95 to 246 s each on 16 vCPUs (AMD EPYC, Intel Xeon).", "levels of the glass in the DFT code, once with HSE06 and twice with dielectric-dependent PBE0, 6 runs (120 atoms): 286 to 622 s each on 16 vCPUs (AMD EPYC).", "melt and quench of the insulator on the channel with PET-MAD, 10 runs (297 atoms): 707 to 2,420 s each on 16 vCPUs (AMD EPYC, Intel Xeon).", "r²SCAN relaxation of the stack in the DFT code, 10 runs (387 atoms): 380 to 1,516 s each on 16 vCPUs (AMD EPYC, Intel Xeon)."]}